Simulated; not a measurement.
{"formula": "Ag2Mo2O7", "space_group": "C2/m", "property": "orbital make-up of the electronic states", "method": {"name": "r²SCAN, with Löwdin's projections of the states", "program": "our DFT code", "known_error": "In our tests on 61 crystals, our DFT code and VASP agreed within 0.05 eV on a centre and 1 point on a share nine times in ten, but another choice of orbitals often changes a share by 10 to 60% of itself, and typically moves a centre by 0.1 eV, or by 0.3 for an early metal's d and 0.7 for a metal's p."}, "notes": ["Our DFT code projects the states on free atoms' orbitals, made orthogonal by Löwdin's method, and our own script averages over energy, so counts and shares are approximate.", "A shell's centre is the mean energy of the middle 80% of its filled states, over all its element's atoms, and its marks are the means around their 10% and 90% points. Its count includes its share of the bonds, so a formally empty shell has one too.", "What a shell has below the lowest energy that is counted, as in the 2s bands of N, O and F, is left out, so its count can be short.", "Energies are from the valence-band top, and states are counted down to −12 eV. A shell may have gaps between its marks, so its centre is a mean and needn't be a level. Weight in a distant band can pull a mark far out, and the centre too.", "The shares of the highest filled and the lowest empty state are means over any states that are degenerate with them. Those within 0.3 eV can differ, since a flatter band nearby can outweigh that state.", "The rest of the states lies in shells that aren't named, such as most elements' outer s, or in no orbital, as between the atoms. Most metals' empty p shells aren't projected on, so their neighbours' counts and shares take in part of that weight.", "The remaining notes are on the crystal's structure and ground state.", "r²SCAN puts Cu's and Ag's filled d levels too high, so such a compound's gap is typically 0.8 to 1.5 eV too narrow, and can close."], "caution": "The crystal's structure or ground state is in some doubt; see the notes after the results.", "structure": {"cell": {"a": 7.443, "b": 8.647, "c": 5.481, "beta": 101.52}, "sites": [["Ag", "4g", 0, 0.2967, 0], ["Mo", "4i", 0.2335, 0, 0.4213], ["O", "2c", 0, 0, 0.5], ["O", "4i", 0.3994, 0, 0.6971], ["O", "8j", 0.2483, 0.1653, 0.2427]], "relaxed_in": "r²SCAN", "starting_structure": "a calculated one from the Alexandria database"}, "values": {"filled_shells": {"Ag 4d": {"electrons_per_atom": 9.8, "centre_eV": -1.31, "lower_mark_eV": -3.4, "upper_mark_eV": -0.4}, "Mo 4d": {"electrons_per_atom": 3.4, "centre_eV": -5.05, "lower_mark_eV": -6.3, "upper_mark_eV": -2.5}, "O 2p": {"electrons_per_atom": 4.8, "centre_eV": -3.62, "lower_mark_eV": -5.7, "upper_mark_eV": -1.4}}, "shares_within_0.3_eV_of_the_valence_band_top_percent": {"Ag 4d": 61, "O 2p": 34, "Mo 4d": 2, "the rest": 2}, "shares_within_0.3_eV_of_the_conduction_band_bottom_percent": {"Mo 4d": 56, "O 2p": 29, "Ag 4d": 2, "the rest": 13}, "shares_of_the_highest_filled_state_percent": {"Ag 4d": 59, "O 2p": 38, "Mo 4d": 1, "the rest": 2}, "shares_of_the_lowest_empty_state_percent": {"Mo 4d": 54, "O 2p": 26, "Ag 4d": 2, "the rest": 19}}, "ground_state": {"method": "r²SCAN", "program": "our DFT code", "energy_above_hull_meV_per_atom": 22, "magnetic_order": "none"}, "notes_on_the_results": {"notes": ["The remaining notes are on the crystal's structure and ground state.", "The crystal lies 22 meV per atom above another structure of this formula, one from Alexandria in space group P-1."]}, "run_times": {"this_property": ["Our DFT code, r²SCAN single point with density of states (11 atoms, 5×5×5 k-mesh, 1,100-point k-mesh for the density of states): 21 s on 16 vCPUs (AMD EPYC)."]}}